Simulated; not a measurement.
{"property": "how strain changes a hop's barrier", "host": "fcc Au", "formula": "Au", "defect": "Zn on a site of Au paired with a vacancy of Au", "symbol": "Zn_Au–v_Au", "method": "Plane-wave PAW DFT, in a supercell of 108 sites with 4×4×4 k-points, Methfessel–Paxton smearing of 0.2 eV and the defect's own symmetry, at 0 K and without vibrations, dispersion or spin–orbit coupling. The starts are the lowest form and the highest saddle of the lowest path for long-range travel that a search with elastic bands had found in r²SCAN, without strain and with an older build. That path keeps the vacancy within 4.2 Å of the guest. PBEsol relaxed the atoms to 0.005 eV/Å without strain, and to 0.01 at each strain of the series. The saddle, to twice those forces, came from a minimum-mode search on 2×2×2 k-points that tested its curvature and order once but not its ends, and was mostly followed by relaxations across that mode and our own Newton steps along it. r²SCAN and RPBE each moved the atoms again, without strain. Each method has its own lattice and elastic constants, and its cutoff's middle is 390 eV in PBEsol, 450 eV in r²SCAN and 390 eV in RPBE. Each relaxed cell was searched for lower electronic states of that symmetry. A strained one starts from the unstrained structure and magnetic order, so another form may come lower under strain. Dipoles come from the stress less the perfect supercell's, averaged over the defect's own symmetry.", "known_error": "This kind missed its check against measurements. The main methods missed five measured migration volumes, all small and four of them in metals, by 93% of their mean size on average, and one in its sign. PBEsol came within 15% on average of ten activation volumes of diffusion in Cu, Ag, Au and Al, but those are mostly the vacancy's formation. Five interstitials' anisotropies at rest in bcc metals came within 4% on average, though four were measured only as one range. No compound or saddle's anisotropy was checked. The k-mesh suits the barrier and the migration volume, in which its error mostly cancels, but is coarse for each state's own relaxation volume and dipole. ", "definitions": "Strain and stress are positive in tension. The conventional cell's a lies along x and its b in the plane of x and y, and tensors are listed as xx, yy, zz, yz, xz and xy. The elastic dipole is minus the formation energy's slope in the strain, with the atoms' chemical potentials fixed. The relaxation volume is that energy's slope in the pressure, where 1 Å³ is 6.24 meV/GPa. It's the crystal's change of volume at a fixed number of sites. An atom's listed neighbours are only its nearest, and may leave out bonds that are over about a tenth longer. So these volumes and the series leave out the new site that a vacancy's atom may take elsewhere, which its formation volume and enthalpy would include. The barrier is the saddle's energy over the lowest form's, which needn't lie beside it, and leaves out the defect's formation. The migration dipole is the saddle's less the mean over the lowest form's orientations, and a positive migration volume means that pressure raises the barrier. Under biaxial strain the crystal is a film on the named plane with a free face, and under uniaxial stress a bar along the named direction with free sides, both by linear elasticity. Slopes are for the printed orientation under each equivalent plane or direction. The series takes at each sign the one that lowers the energy most, as if the defect could turn, and does so for the form and the saddle separately, so it gives the easiest copy of this hop, which needn't be enough for long-range travel. The barrier's slopes hold only while a strain splits the lowest form's orientations by less than kT.", "notes": ["Another saddle on the path lay within 0.15 eV of this one, and could become the highest under strain.", "Another form lay within 0.15 eV of the lowest, and could fall below it under strain."], "host_crystal": {"space_group": "Fm-3m", "a_b_c_Å": {"PBEsol": [4.083, 4.083, 4.083], "r²SCAN": [4.124, 4.124, 4.124], "RPBE": [4.198, 4.198, 4.198]}, "volume_per_atom_Å3": {"PBEsol": 17.01, "r²SCAN": 17.54, "RPBE": 18.5}, "bulk_modulus_GPa": {"PBEsol": 175, "r²SCAN": 154, "RPBE": 121}, "elastic_constants_in_PBEsol_GPa": {"C11": 193, "C12": 166, "C44": 34}}, "lowest_form": {"structure_in_PBEsol": {"point_group_within_0.04_Å": "4mm", "in_words": "One Zn has 12 Au at 2.83 to 2.87 Å, and lies on a site of Au, which in the perfect crystal has 12 neighbours at a mean 2.89 Å. A site of Au, which in the perfect crystal has 12 neighbours at a mean 2.89 Å, is empty, with 12 Au at 2.82 to 2.83 Å from its middle.", "nearest_atoms_Å": ["Zn 2.02 0.00 0.00", "Au 0.01 1.98 0.00", "Au 0.01 0.00 1.98", "Au -2.01 1.99 1.99", "Au 0.01 -1.98 0.00", "Au 0.01 0.00 -1.98", "Au -2.01 -1.99 1.99", "Au -2.01 1.99 -1.99", "Au -2.01 -1.99 -1.99", "Au 2.04 2.00 2.00", "Au -4.02 2.00 0.00", "Au -4.02 0.00 2.00", "Au 2.04 -2.00 2.00", "Au 2.04 2.00 -2.00", "Au -4.02 -2.00 0.00", "Au -4.02 0.00 -2.00", "Au 2.04 -2.00 -2.00", "Au 4.07 2.01 0.00", "Au 4.07 0.00 2.01", "Au 4.07 -2.01 0.00"]}, "Bader_charges_and_volumes_in_PBEsol": "Zn +0.68 e and 11.4 Å³", "elastic_dipole_eV": {"PBEsol": [-10.8, -10.6, -10.6, 0.0, 0.0, 0.0], "r²SCAN": [-10.6, -10.4, -10.4, 0.0, 0.0, 0.0], "RPBE": [-8.0, -7.9, -7.9, 0.0, 0.0, 0.0]}, "relaxation_volume_Å3": {"PBEsol": -9.8, "r²SCAN": -10.9, "RPBE": -10.5}}, "saddle": {"structure_in_PBEsol": {"point_group_within_0.04_Å": "m", "in_words": "One Zn has 1 Au at 2.53 Å and 9 Au at 2.69 to 2.92 Å, and lies 0.23 Å from a site of Au, which in the perfect crystal has 12 neighbours at a mean 2.89 Å. One Au lies between the sites, with 1 Zn at 2.53 Å, 3 Au at 2.64 to 2.73 Å and 2 Au at 2.94 Å. A site of Au, which in the perfect crystal has 12 neighbours at a mean 2.89 Å, is empty, with 10 Au at 2.75 to 3.03 Å and 1 Zn at 3.08 Å from its middle. A second has the same distances.", "nearest_atoms_Å": ["Zn -0.78 -1.66 0.78", "Au 0.18 0.47 -0.18", "Au 1.36 -1.58 -1.36", "Au -0.76 2.80 0.76", "Au -2.77 -3.48 0.72", "Au -0.72 -3.48 2.77", "Au 1.31 2.69 -1.31", "Au -2.63 0.58 0.65", "Au -0.65 0.58 2.63", "Au 1.24 0.59 -3.24", "Au 3.24 0.59 -1.24", "Au -2.73 -1.42 2.73", "Au 1.31 -3.49 0.73", "Au -0.73 -3.49 -1.31", "Au 3.29 0.59 2.71", "Au -2.71 0.59 -3.29", "Au 1.29 -1.42 2.67", "Au -2.67 -1.42 -1.29", "Au 3.31 2.61 0.72", "Au -0.72 2.61 -3.31"]}, "Bader_charges_and_volumes_in_PBEsol": "Zn +0.65 e and 11.2 Å³; Au -0.09 e and 20.8 Å³"}, "hop": {"largest_moves_between_its_ends": "Au by (1.9, 0.0, 1.9) Å", "barrier_eV": {"PBEsol": 0.53, "r²SCAN": 0.38, "RPBE": 0.38}, "migration_dipole_eV": {"PBEsol": [0.9, 5.2, 0.9, 0.7, -0.4, -0.7], "r²SCAN": [1.0, 4.3, 1.0, 0.6, -0.3, -0.6], "RPBE": [1.0, 3.9, 1.0, 0.4, -0.1, -0.4]}, "migration_volume_Å3": {"PBEsol": 2.1, "r²SCAN": 2.2, "RPBE": 2.6}, "slopes_of_the_barrier": {"meV_per_%_of_biaxial_strain": {"(1 1 1), (1 -1 1)": {"PBEsol": -21, "r²SCAN": -16, "RPBE": -14}, "(1 -1 -1)": {"PBEsol": 13, "r²SCAN": 12, "RPBE": 5}, "(1 1 -1)": {"PBEsol": -29, "r²SCAN": -24, "RPBE": -23}}, "meV_per_%_of_strain_under_uniaxial_stress": {"[1 0 0], [0 0 1]": {"PBEsol": 19, "r²SCAN": 15, "RPBE": 13}, "[0 1 0]": {"PBEsol": -43, "r²SCAN": -34, "RPBE": -30}}}, "classical_rates_with_an_assumed_prefactor_of_1e13_per_s": {"at_400_°C": {"log10_of_hops_per_s": {"PBEsol": 9.0, "r²SCAN": 10.1, "RPBE": 10.2}, "factor_at_1_GPa_of_pressure": {"PBEsol": 0.79, "r²SCAN": 0.79, "RPBE": 0.76}, "range_of_the_methods_in_decades": 1.1}}}, "agreement_of_the_methods": "Each of the defect's volumes and slopes has 3 methods. Of the 8 that aren't close to zero, they agree on every sign, and their range is a median 24% of the largest size.", "series_in_PBEsol": {"hydrostatic_pressure": {"volume_change_%": [-1.5, 0.0, 1.5], "pressure_GPa": [2.75, 0.0, -2.5], "lowest_form": {"mean_distance_from_Zn_to_its_12_nearest_Au_Å": [2.829, 2.844, 2.858], "mean_distance_from_an_empty_site_of_Au_to_its_neighbours_Å": [2.81, 2.827, 2.844]}, "saddle": {"mean_distance_from_Zn_to_its_8_nearest_Au_Å": [2.719, 2.734, 2.748], "mean_distance_from_an_empty_site_of_Au_to_its_neighbours_less_any_that_has_left_its_site_Å": [2.862, 2.879, 2.896]}, "barrier_eV": [0.563, 0.528, 0.493]}, "biaxial_strain_on_(1 1 1)_unless_another_is_named": {"strain_%": [-2.0, -1.0, 0.0, 1.0, 2.0], "stress_GPa": [-4.1, -1.83, 0.0, 1.45, 2.59], "volume_change_per_unit_strain": 0.62, "lowest_form": {"mean_distance_from_Zn_to_its_12_nearest_Au_Å": [2.831, 2.838, 2.844, 2.85, 2.855], "mean_distance_from_an_empty_site_of_Au_to_its_neighbours_Å": [2.811, 2.82, 2.827, 2.833, 2.839]}, "saddle": {"plane": ["(1 -1 -1)", "(1 -1 -1)", null, "(1 1 -1)", "(1 1 -1)"], "mean_distance_from_Zn_to_its_8_nearest_Au_Å": [2.695, 2.714, 2.734, 2.737, 2.739], "mean_distance_from_an_empty_site_of_Au_to_its_neighbours_less_any_that_has_left_its_site_Å": [2.865, 2.873, 2.879, 2.884, 2.887]}, "barrier_eV": [0.51, 0.518, 0.528, 0.504, 0.487]}, "uniaxial_stress_along_[1 0 0]_unless_another_is_named": {"strain_%": [-1.0, 0.0, 1.0], "stress_GPa": [-0.35, 0.0, 0.42], "volume_change_per_unit_strain": 0.07, "lowest_form": {"direction": ["[1 0 0]", null, "[0 1 0]"], "mean_distance_from_Zn_to_its_12_nearest_Au_Å": [2.842, 2.844, 2.844], "mean_distance_from_an_empty_site_of_Au_to_its_neighbours_Å": [2.826, 2.827, 2.827]}, "saddle": {"direction": ["[1 0 0]", null, "[0 1 0]"], "mean_distance_from_Zn_to_its_8_nearest_Au_Å": [2.734, 2.734, 2.736], "mean_distance_from_an_empty_site_of_Au_to_its_neighbours_less_any_that_has_left_its_site_Å": [2.877, 2.879, 2.879]}, "barrier_eV": [0.513, 0.528, 0.488]}}, "run_times": ["PBEsol relaxation and search for lower states of the perfect supercell, in the DFT code (108 atoms): 73 s on 32 vCPUs (AMD EPYC).", "PBEsol relaxation and search for lower states, in the DFT code (107 atoms): 235 s on 32 vCPUs (Intel Xeon).", "PBEsol relaxations and searches for lower states under strain of the perfect supercell, in the DFT code, 6 runs (108 atoms): 229 to 505 s each on 32 vCPUs (AMD EPYC, Intel Xeon).", "PBEsol relaxations and searches for lower states under strain, in the DFT code, 3 runs (107 atoms): 258 to 1,351 s each on 32 vCPUs (AMD EPYC, AMD EPYC 9755).", "PBEsol saddle search, in the DFT code (107 atoms): 522 s on 32 vCPUs (Intel Xeon).", "PBEsol saddle search and search for lower states, in the DFT code (107 atoms): 348 s on 32 vCPUs (AMD EPYC).", "PBEsol saddle searches and searches for lower states under strain, in the DFT code, 3 runs (107 atoms): 776 to 1,574 s each on 32 vCPUs (AMD EPYC, Intel Xeon).", "PBEsol saddle searches and searches for lower states under strain, in the DFT code, in which at least one calculation stopped for want of memory (107 atoms): 840 s on 32 vCPUs (AMD EPYC).", "r²SCAN relaxation and search for lower states of the perfect supercell, in the DFT code (108 atoms): 88 s on 32 vCPUs (AMD EPYC).", "r²SCAN relaxation and search for lower states, in the DFT code (107 atoms): 280 s on 32 vCPUs (AMD EPYC).", "r²SCAN saddle search and search for lower states, in the DFT code (107 atoms): 1,780 s on 32 vCPUs (Intel Xeon).", "RPBE relaxation and search for lower states of the perfect supercell, in the DFT code (108 atoms): 39 s on 32 vCPUs (AMD EPYC).", "RPBE relaxation and search for lower states, in the DFT code (107 atoms): 151 s on 32 vCPUs (AMD EPYC 9755).", "RPBE saddle search and search for lower states, in the DFT code (107 atoms): 475 s on 32 vCPUs (AMD EPYC 9755)."]}